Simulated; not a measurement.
{"formula": "Ba2ErCu3O6", "space_group": "P4/mmm", "property": "electric field gradients and quadrupole couplings", "method": {"name": "r²SCAN+U (U = 3 eV on Cu)", "program": "our DFT code", "known_error": "In our tests on 74 crystals, none a known magnet or with a U, 83 quadrupole couplings lay typically 10% from the measured ones, but small ones can be far off, and in four salts with nearly degenerate d orbitals Fe's Mössbauer splittings were mostly 1.6 to 3 times too large."}, "notes": ["The gradients are for atoms at rest. Vzz is the tensor's principal value of largest size. A coupling is the size of eQVzz/h, for the isotope's tabulated quadrupole moment Q (Stone, IAEA, INDC(NDS)-0833, 2021). A site's number counts its element's sites in the structure's order.", "The gradients are those of the magnetic state, whose order, uneven filling of the orbitals or slight distortion can give a site a gradient or an asymmetry that the structure's symmetry forbids. Where it makes a site's atoms differ, the largest is given. An NQR line leaves out the hyperfine field of that order, which would split it.", "Any hyperfine field from the 4f moments of Er is left out.", "The remaining notes are on the crystal's structure and ground state.", "Er is calculated as trivalent, with its 4f electrons held in the core, so their moment and levels are left out. Its PAW file is pslibrary's, regenerated with an added f projector that was set by agreement with VASP.", "In our tests on ten oxides and oxychlorides of divalent Cu, the gap in r²SCAN with a U missed measured ones by 0.4 eV on average, and was from 1.0 too narrow to 0.4 too wide.", "r²SCAN+U can choose the wrong magnetic order, or give one to a crystal that really has none."], "caution": "The crystal's structure or ground state is in some doubt; see the notes after the results.", "structure": {"cell": {"a": 3.841, "c": 11.858}, "sites": [["Ba", "2g", 0, 0, 0.3044], ["Er", "1a", 0, 0, 0], ["Cu", "1d", 0.5, 0.5, 0.5], ["Cu", "2h", 0.5, 0.5, 0.1354], ["O", "2h", 0.5, 0.5, 0.3472], ["O", "4i", 0, 0.5, 0.1181]], "relaxed_in": "r²SCAN+U (U = 3 eV on Cu)", "starting_structure": "a calculated one from the Open Quantum Materials Database"}, "values": {"sites": {"Ba": {"Vzz_1e21_V_per_m2": 14.4, "asymmetry": 0.0, "isotope": "137Ba", "quadrupole_coupling_size_MHz": 82.2, "highest_NQR_line_MHz": 41.1}, "Er": {"Vzz_1e21_V_per_m2": null}, "Cu1": {"Vzz_1e21_V_per_m2": -12.3, "asymmetry": 0.0, "Vzz_axis": "along c (towards a neighbouring O)", "isotope": "63Cu", "quadrupole_coupling_size_MHz": 65.4, "highest_NQR_line_MHz": 32.7}, "Cu2": {"Vzz_1e21_V_per_m2": -7.97, "asymmetry": 0.0, "Vzz_axis": "along c", "isotope": "63Cu", "quadrupole_coupling_size_MHz": 42.4, "highest_NQR_line_MHz": 21.2}, "O1": {"Vzz_1e21_V_per_m2": 7.49, "asymmetry": 0.0, "isotope": "17O", "quadrupole_coupling_size_MHz": 4.64, "highest_NQR_line_MHz": 1.39}, "O2": {"Vzz_1e21_V_per_m2": 9.68, "asymmetry": 0.21, "isotope": "17O", "quadrupole_coupling_size_MHz": 5.99, "highest_NQR_line_MHz": 1.78}}}, "ground_state": {"method": "r²SCAN+U", "program": "our DFT code", "energy_above_hull_meV_per_atom": 0, "magnetic_order_without_4f_moments": "antiferromagnetic"}, "notes_on_the_results": {"notes": ["In 10²¹ V/m², Vzz comes out as −2.44 (asymmetry 0.00) at Er. That isn't given as a value, since the 4f electrons are frozen as a round shell, which leaves out their own gradient.", "By Löwdin's projections, Cu1's d orbitals hold 9.64 electrons, and dxy + dx²−y² − (dxz + dyz)/2 − dz² is +0.30, with z along the axis of Vzz; Cu2's d orbitals hold 9.33 electrons, and dxy + dx²−y² − (dxz + dyz)/2 − dz² is −0.55, with z along the axis of Vzz. These counts move charge from anions to cations, so they compare only between sites with like neighbours, and to about 0.03 electron. A positive imbalance makes Vzz more positive, but uneven p orbitals, which aren't counted, often outweigh it.", "The remaining notes are on the crystal's structure and ground state.", "The electrons with a U may settle in several states, and this is the lowest that a search found in this cell."]}, "run_times": {"this_property": ["Our DFT code, r²SCAN+U single point with electric field gradients (24 atoms, 100 k-points, spin-polarised): 19 s on 16 vCPUs (AMD EPYC).", "Our DFT code, r²SCAN+U single point (24 atoms, 100 k-points, spin-polarised): 27 s on 16 vCPUs (AMD EPYC).", "Together these used 12 vCPU-minutes."]}}